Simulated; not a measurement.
{"material": "amorphous B₅₆La₃₇Si₇ oxide", "nominal_atomic_percent": {"B": 22.09, "La": 14.6, "O": 60.55, "Si": 2.76}, "how_its_cells_were_made": "The learned potential PET-MAD-S 1.6 cooled 6 melts of about 100 atoms (starting temperature 3500 to 4200 K) at 95 to 110 K/ps, with its pressure corrected to DFT's, to 45% of their starting temperature, and then to 300 K in a few ps. VASP, in r²SCAN+rVV10 without spin, then relaxed each glass's atoms and volume at 0 K. Springs kept the hot anions from pairing. So fast a quench leaves more disorder than a real glass has, and the composition may really crystallise or unmix.", "cell": "Number 4 of 6. One cell's values scatter about the glass's.", "atoms_in_the_cell": {"B": 23, "La": 15, "O": 61, "Si": 2}, "structure": {"method": "A learned potential's quench, last relaxed in r²SCAN+rVV10 by our DFT code.", "cubic_cell_side_angstrom": 10.925, "positions_angstrom": {"B": [[4.34, 1.53, 4.22], [4.12, 10.26, 1.59], [7.79, 8.56, 9.72], [9.73, 10.24, 10.0], [4.31, 6.73, 6.63], [5.45, 8.8, 6.1], [5.88, 3.52, 9.52], [8.52, 3.27, 2.3], [0.34, 0.15, 3.73], [8.94, 9.74, 1.41], [2.45, 3.34, 1.71], [7.53, 9.96, 5.94], [3.24, 0.62, 10.73], [8.24, 5.66, 3.39], [5.41, 5.5, 8.5], [2.31, 2.68, 4.14], [1.33, 9.58, 9.39], [0.76, 5.99, 10.62], [3.48, 5.72, 4.58], [10.05, 7.15, 6.61], [8.28, 2.4, 6.36], [10.42, 1.82, 5.25], [1.84, 7.38, 3.87]], "La": [[4.71, 7.86, 10.16], [10.92, 1.6, 0.58], [1.52, 5.68, 7.05], [9.99, 9.99, 7.06], [5.38, 0.9, 7.57], [5.56, 4.4, 1.94], [2.57, 9.48, 6.15], [9.33, 8.33, 3.86], [6.98, 0.92, 3.9], [6.6, 0.66, 0.33], [1.4, 8.88, 1.32], [0.29, 5.23, 2.36], [8.9, 5.33, 9.23], [2.86, 3.67, 9.8], [5.32, 7.88, 3.0]], "O": [[8.97, 7.91, 6.27], [6.2, 3.31, 10.8], [3.06, 0.15, 1.15], [3.83, 5.49, 5.88], [1.18, 9.79, 8.06], [4.88, 9.5, 7.09], [7.61, 7.24, 9.51], [8.89, 2.69, 7.57], [9.06, 9.14, 9.37], [0.24, 9.96, 10.28], [0.37, 7.7, 6.31], [5.37, 6.63, 1.09], [9.33, 2.89, 10.1], [2.95, 1.49, 4.0], [5.45, 6.36, 7.46], [4.89, 2.87, 8.82], [7.52, 10.35, 7.21], [7.38, 6.69, 3.34], [1.91, 3.14, 5.37], [1.2, 5.58, 9.39], [3.94, 8.92, 1.34], [0.42, 10.86, 2.39], [2.77, 8.36, 3.88], [9.1, 10.68, 0.33], [7.69, 2.21, 2.05], [4.88, 0.55, 5.02], [4.89, 7.66, 5.59], [4.28, 5.72, 3.52], [0.18, 1.54, 6.42], [8.56, 10.35, 5.1], [9.75, 8.67, 1.5], [5.24, 10.68, 2.21], [7.85, 4.4, 2.85], [6.47, 4.61, 8.78], [4.45, 0.35, 10.15], [3.17, 7.34, 7.25], [9.83, 3.29, 2.03], [5.13, 2.47, 3.64], [9.14, 2.33, 5.24], [0.65, 7.52, 3.23], [7.26, 1.37, 9.14], [2.1, 3.51, 3.07], [0.42, 10.15, 4.73], [3.67, 3.23, 1.21], [1.37, 3.51, 0.88], [6.77, 9.32, 10.26], [9.78, 0.55, 9.09], [9.5, 5.83, 3.84], [7.0, 2.11, 6.15], [2.37, 8.98, 10.0], [4.37, 5.53, 9.39], [2.19, 1.34, 10.25], [0.02, 1.5, 4.04], [7.97, 10.04, 2.32], [10.01, 5.94, 7.26], [2.8, 0.99, 6.9], [2.09, 6.09, 4.39], [1.6, 6.5, 0.67], [6.52, 9.25, 5.3], [10.37, 5.77, 0.09], [1.64, 3.28, 7.84]], "Si": [[1.72, 2.14, 6.72], [8.77, 1.87, 8.99]]}}, "density": {"method": "The volume that VASP's r²SCAN+rVV10 gave after the learned potential's quench.", "known_error": "It was 4% from the measured density (root mean square) in 45 oxide glasses and dense films.", "g_per_cm3": 4.28}, "thermal_conductivity": {"method": "Calculated by the harmonic theory of Allen and Feldman, in r²SCAN+rVV10 without spin, by our plane-wave PAW DFT code. That relaxed the cell's atoms again at its volume, to 0.003 eV/Å, and found its force constants by perturbation theory, at 500 eV and Γ. They were interpolated to 4×4×4 wavevectors, with the long-ranged forces of the Born charges. A mode's diffusivity sums its couplings to the others by the heat flux, and we gave that sum's delta function a Gaussian's standard deviation of 1.3 meV, which is four spacings of the lower half of the modes. The modes have Bose–Einstein statistics, and the structure is frozen at every temperature. Anharmonicity, the long free paths of sound waves, any electrons' heat and a film's interfaces are left out.", "known_error": "It usually reads low, and it failed its check on films. For about 55 bulk oxide glasses at room temperature, it gave a median 0.8 of the measured value, and 0.65 to 1.1 for eight in ten. About a quarter of those were measured as diffusivities, which we multiplied by our own heat capacities. For 19 oxide and nitride films the median was 0.8 too, but that range was 0.5 to 1.6, and it predicted the changes between one laboratory's films no better than assuming none. In–Zn and In–Ga–Zn oxides read 0.45 to 0.75, and no oxide of Hf or Zr could be checked. Other temperatures are nearly unchecked, and the cold values can be much lower still, as Si₃N₄'s was at 100 K.", "cautions": ["Some of these results are doubtful; see the notes after them."], "at_300_k_w_per_m_k": 0.53, "along_x_y_and_z_at_300_k_w_per_m_k": [0.535, 0.503, 0.552], "by_temperature_w_per_m_k": {"100 K": 0.342, "150 K": 0.427, "200 K": 0.476, "250 K": 0.508, "300 K": 0.53, "400 K": 0.562, "500 K": 0.583, "600 K": 0.598}, "notes_on_the_results": {"cautions": ["In this cell, some interpolated modes away from Γ are imaginary, and are left out."]}}, "dielectric_response": {"method": "Perturbation theory in r²SCAN+rVV10 by our DFT code, on a shifted 2×2×2 mesh, with the ions' part from the harmonic modes at Γ. One soft mode can dominate that part in a cell.", "known_error": "These weren't themselves checked against measurements. In 356 oxide cells both constants were a median 2% above those of a method in VASP, whose static constant erred by about 25% against measured oxides. That one was 1.6 to 1.8 times too high for five of nine films with much La or Zr, and only 0.4 to 0.6 of the four highest measured constants, those of Nb₂O₅, SrTa₂O₆, LaLuO₃ and a bismuth borate.", "electronic_dielectric_constant": 3.14, "static_dielectric_constant": 14.8, "mean_born_charges_e": {"B": 2.2, "La": 4.03, "O": -1.93, "Si": 3.29}}, "run_times": ["r²SCAN+rVV10 relaxation, perturbation theory with a field and Allen–Feldman sums in our DFT code (101 atoms): 556 s on 16 vCPUs (AMD EPYC)."]}